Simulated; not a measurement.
{"formula": "Sc3RhPd2Sn3", "space_group": "P-62m", "property": "Bader charges", "method": {"name": "r²SCAN, with Bader's analysis of the density", "program": "our DFT code", "known_error": "In our tests on over 100 crystals, our DFT code's and VASP's mean charges of an element differed by 0.01 e in the median, and by about 0.3 e at most, in perchlorates, where our DFT code's match a calculation with all the electrons."}, "notes": ["A Bader charge is not an oxidation state: in a salt it's usually smaller, and in an alloy it also counts how the atoms share the space.", "Our own script averages the atoms' charges, and gives any maximum of the density on a bond between two like atoms of a non-metal or metalloid to those atoms.", "Electrons between the atoms, as in an electride, count as an atom's unless the density has a maximum there.", "The values leave out spin–orbit coupling."], "structure": {"cell": {"a": 7.528, "c": 3.504}, "sites": [["Sc", "3f", 0.39, 0, 0], ["Rh", "1a", 0, 0, 0], ["Pd", "2d", "1/3", "2/3", 0.5], ["Sn", "3g", 0.7266, 0, 0.5]], "relaxed_in": "r²SCAN", "starting_structure": "a calculated one from the Open Quantum Materials Database"}, "values": {"mean_charges_e": {"Sc": 1.58, "Rh": -1.23, "Pd": -1.44, "Sn": -0.22}, "mean_basin_volumes_Å3": {"Sc": 11.4, "Rh": 20.5, "Pd": 24.4, "Sn": 22.8}}, "ground_state": {"method": "r²SCAN", "program": "our DFT code", "energy_above_hull_meV_per_atom": 0, "magnetic_order": "none"}, "run_times": {"this_property": ["Our DFT code, r²SCAN single point with Bader charges (9 atoms, 686 k-points): 37 s on 4 vCPUs (AMD EPYC)."]}}